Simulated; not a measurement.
{"material": "amorphous SiO₂/largely crystalline HfO₂ with an oxide layer of 50% Cs and 50% Gd", "family": "dipole layers between amorphous silica and largely crystalline hafnia", "design": {"dopant": "Gd", "codopant": "Cs", "share": 50}, "added_cations_1e14_per_cm2": {"Cs": 3.63, "Gd": 3.63}, "method": "Learned potentials made this structure. NEP89 quenched the two films, and PET-MAD relaxed them, and then, with every mass set to 25 u, melted the middle of the stack at 5000 K, held it at 3200 K for 4.5 ps, cooled it to 1400 K in 9 ps and then to 100 K, and relaxed it. r²SCAN in VASP at 420 eV (PAW, Γ point, dipole correction) then relaxed it for up to 12 steps, towards 0.12 eV/Å. Atoms tagged 0 stayed where the potentials put them, and those tagged 2 moved as one body. A threshold shift is the vacuum step of a blank, which is the same stack with a layer of HfO₂, less this stack's. The learned potential is poor for open 4f shells, so it melted Y in place of Gd, and only the DFT relaxation tells the two apart. There Gd is trivalent, with its 4f electrons held in the core, so their levels are left out of the gap. Our DFT code has no PAW file of Eu, Gd or Yb with 4f in the core, so VASP calculated these cells. The undoped ones are our DFT code's.", "check_against_measurements": "This method missed its check: for six elements, differences between mean shifts were 0.32 V off, where 0.25 was allowed and predicting no change gives 0.44. That supports a large change's direction, and not its size. The other quantities are unchecked. No measured shift was compared for Cs. Measured with Gd alone, in other stacks: about −0.35 V from a cap of unknown dose, though +0.11 V without the gate's silicon overlayer (Caraveo-Frescas et al., Applied Physics Letters, 2012).", "limits": "There is no silicon channel, gate metal or fixed charge, and the layer was put at the interface by hand. The potentials have no explicit long-range electrostatics. PET-MAD's energies favour large dipoles more than r²SCAN's do, so it probably exaggerates differences between layers. The slab's free faces can set its gap. The melt's height is fixed by an assumed volume for each oxide, which the added thickness mostly repeats.", "note": "This is one small glass. Its step scatters from glass to glass by 0.6 to 1.2 V, depending on the layer, so only the mean of many is a prediction. A state's shares are of its weight inside VASP's PAW spheres, and another division would give other shares.", "zero_of_the_shifts": "The blank only adds HfO₂ to HfO₂, which should shift nothing, yet its vacuum step lies 0.26 ± 0.05 V from that of the stack with no layer, for an unknown cause. So the zero of these shifts is unsure by about that much, and those from the blank were mostly more negative than the measured ones.", "threshold_shift_of_all_cells_V": {"mean": -1.103, "standard_error": 0.09, "cells": 126, "mean_from_the_stack_with_no_layer": -0.842}, "r2SCAN": {"vacuum_step_hafnia_less_silica_eV": 0.011, "slab_gap_eV": 4.067, "highest_filled_state_shares": {"O": 0.88, "Si": 0.0, "Hf": 0.06, "Cs": 0.02, "Gd": 0.03}, "lowest_empty_state_shares": {"O": 0.53, "Si": 0.36, "Hf": 0.02, "Cs": 0.03, "Gd": 0.06}, "threshold_shift_V": -1.018, "largest_force_left_eV_per_angstrom": 9.593, "dopants": {"Cs": {"effective_coordination_number": 6.76, "oxygen_bond_angstrom": 3.097, "share_of_its_oxygens_on_Si": 0.46, "share_of_its_oxygens_on_Hf": 0.54}, "Gd": {"effective_coordination_number": 5.92, "oxygen_bond_angstrom": 2.306, "share_of_its_oxygens_on_Si": 0.22, "share_of_its_oxygens_on_Hf": 0.78}}, "Si_O_Si_bridges": 47, "oxygens_on_one_Si": 3, "O_O_bonds": 0}, "structure_from_the_learned_potentials": {"cell_angstrom": [10.5, 10.5, 30.0], "elements": "O Si O Si O O O O O O Si O Si O O O O Si O Si O O O Si O O Si O O O O Si Si Si O O Si O Si O O O O O O O Si Si Si O Si O Si Si O Si O O O O Si O Si Si O O O O O O Si O O Hf O O Hf Hf Hf Hf O Hf O O Hf O Hf Hf Hf Hf O Hf O O O Hf O O Hf Hf O O O O O O O O O O O Hf Hf O O O O O Hf O Hf Hf O Hf Hf O O O Hf O O O O O O O Hf O O O O O O O Cs Cs Cs O Gd Gd O O O Cs O Gd O Gd O O", "tags": "0111001110100100101001000110011000001110001100011101000001111011111110112112122221121222211112211221122221221212112122212112111222211211111212111111111111111111", "positions_angstrom": [[3.092, 1.121, 7.716], [0.396, 8.695, 11.479], [5.386, 5.921, 9.863], [5.89, 9.116, 10.943], [2.183, 6.984, 5.925], [3.866, 6.94, 7.966], [1.758, 2.219, 9.728], [10.236, 8.204, 10.075], [2.835, 0.803, 11.687], [9.058, 6.115, 8.634], [2.887, 9.904, 10.836], [5.565, 9.463, 7.558], [1.804, 0.98, 8.682], [0.264, 5.756, 10.595], [3.583, 2.873, 5.902], [0.832, 9.074, 6.564], [9.41, 1.497, 10.099], [8.568, 6.41, 7.124], [1.994, 10.114, 9.509], [7.041, 9.083, 8.12], [3.903, 4.361, 8.199], [0.032, 7.561, 12.59], [1.005, 6.893, 8.237], [4.42, 4.039, 6.685], [9.868, 6.897, 6.235], [5.68, 7.759, 11.792], [6.869, 1.307, 12.08], [9.535, 0.22, 5.556], [8.294, 2.97, 8.185], [0.558, 2.084, 12.094], [4.396, 9.537, 10.472], [8.001, 0.454, 6.088], [0.483, 0.132, 6.29], [3.167, 1.306, 6.111], [6.786, 10.088, 5.35], [8.024, 4.979, 6.501], [3.041, 5.034, 11.787], [7.192, 5.727, 11.878], [8.23, 4.544, 12.335], [7.524, 7.674, 7.366], [7.779, 2.079, 5.91], [0.487, 0.898, 7.737], [6.916, 8.895, 9.71], [9.679, 5.143, 12.871], [7.997, 10.326, 7.618], [5.934, 3.531, 6.892], [3.774, 6.914, 6.321], [8.227, 2.61, 9.822], [2.004, 2.16, 11.32], [2.039, 8.744, 11.593], [7.532, 3.424, 6.834], [4.517, 5.456, 12.292], [3.947, 5.738, 9.072], [5.308, 9.598, 5.961], [4.627, 8.132, 5.61], [0.841, 7.464, 6.713], [4.285, 0.281, 5.544], [6.871, 1.941, 10.522], [6.523, 10.203, 11.926], [10.295, 10.125, 11.843], [9.783, 1.141, 11.638], [4.343, 5.45, 5.857], [10.367, 6.729, 9.372], [5.722, 6.174, 11.44], [8.548, 3.817, 10.884], [1.833, 5.636, 12.71], [2.837, 3.424, 11.848], [2.871, 5.619, 10.272], [8.472, 1.327, 12.55], [1.712, 0.873, 5.479], [0.33, 6.005, 12.192], [5.922, 1.829, 13.229], [3.754, 3.1, 22.643], [6.714, 8.639, 18.864], [5.215, 3.19, 18.826], [8.954, 8.347, 24.597], [1.109, 8.314, 19.18], [10.251, 3.096, 24.226], [2.34, 8.348, 23.125], [5.003, 3.096, 24.227], [6.475, 10.096, 22.835], [6.146, 1.396, 18.265], [7.229, 4.361, 17.017], [9.003, 6.595, 22.64], [9.133, 10.176, 20.614], [8.954, 1.349, 24.597], [10.251, 6.595, 24.225], [10.252, 10.095, 24.226], [7.588, 1.346, 23.122], [1.37, 4.894, 19.029], [5.058, 8.198, 20.162], [3.994, 2.972, 20.51], [7.77, 1.352, 16.752], [9.003, 10.095, 22.64], [3.705, 8.349, 24.601], [6.525, 4.821, 19.005], [7.574, 8.639, 17.056], [3.705, 4.853, 24.602], [2.339, 4.849, 23.126], [3.943, 6.497, 20.358], [4.85, 5.786, 18.378], [0.895, 4.846, 24.648], [3.705, 1.349, 24.6], [8.954, 4.848, 24.598], [1.226, 6.598, 22.837], [1.753, 4.722, 17.116], [9.005, 3.096, 22.639], [6.148, 8.345, 24.645], [10.376, 1.429, 20.707], [6.476, 3.096, 22.837], [10.406, 6.287, 19.264], [5.002, 10.095, 24.227], [1.229, 1.317, 19.188], [7.74, 8.471, 20.898], [6.147, 1.346, 24.648], [0.389, 8.396, 17.304], [1.225, 3.096, 22.838], [1.226, 10.098, 22.837], [7.589, 4.846, 23.122], [7.869, 1.302, 21.125], [2.338, 1.348, 23.126], [8.923, 6.758, 20.518], [10.455, 10.13, 19.089], [7.588, 8.347, 23.122], [3.923, 10.0, 20.326], [2.514, 4.831, 20.857], [5.069, 1.227, 20.294], [3.754, 10.097, 22.642], [5.002, 6.595, 24.226], [6.475, 6.596, 22.835], [3.754, 6.599, 22.642], [8.078, 4.835, 20.895], [7.857, 10.322, 19.013], [0.896, 8.346, 24.65], [7.691, 2.839, 19.057], [2.598, 1.338, 20.979], [8.969, 2.924, 20.606], [5.172, 4.839, 20.731], [10.246, 8.341, 20.728], [0.896, 1.346, 24.65], [2.461, 6.734, 18.944], [6.147, 4.845, 24.648], [2.441, 10.104, 18.963], [10.316, 3.538, 19.178], [2.765, 7.171, 15.833], [5.803, 9.803, 15.068], [9.034, 6.468, 15.964], [7.5, 6.66, 19.052], [9.009, 3.002, 17.328], [3.91, 4.002, 17.22], [7.702, 3.863, 13.649], [5.073, 1.907, 16.643], [2.605, 8.355, 20.979], [1.93, 2.356, 14.9], [0.223, 1.51, 17.343], [9.314, 10.06, 17.254], [4.424, 4.288, 15.223], [6.17, 3.158, 15.06], [5.274, 10.022, 18.396], [2.576, 2.965, 18.949]]}, "structure_after_r2SCAN": {"cell_angstrom": [10.5, 10.5, 30.0], "elements": "O Si O Si O O O O O O Si O Si O O O O Si O Si O O O Si O O Si O O O O Si Si Si O O Si O Si O O O O O O O Si Si Si O Si O Si Si O Si O O O O Si O Si Si O O O O O O Si O O Hf O O Hf Hf Hf Hf O Hf O O Hf O Hf Hf Hf Hf O Hf O O O Hf O O Hf Hf O O O O O O O O O O O Hf Hf O O O O O Hf O Hf Hf O Hf Hf O O O Hf O O O O O O O Hf O O O O O O O Cs Cs Cs O Gd Gd O O O Cs O Gd O Gd O O", "tags": "0111001110100100101001000110011000001110001100011101000001111011111110112112122221121222211112211221122221221212112122212112111222211211111212111111111111111111", "positions_angstrom": [[3.092, 1.121, 7.716], [0.274, 8.678, 11.448], [5.574, 5.97, 9.58], [5.858, 9.076, 10.941], [2.183, 6.984, 5.925], [3.866, 6.94, 7.966], [1.745, 2.2, 9.721], [10.173, 8.211, 10.02], [2.719, 0.781, 11.7], [9.058, 6.115, 8.634], [2.808, 9.89, 10.84], [5.565, 9.463, 7.558], [1.804, 0.98, 8.682], [0.292, 5.723, 10.533], [3.583, 2.873, 5.902], [0.832, 9.074, 6.564], [9.442, 1.373, 10.028], [8.568, 6.41, 7.124], [1.984, 10.093, 9.48], [7.041, 9.083, 8.12], [3.903, 4.361, 8.199], [-0.139, 7.496, 12.492], [1.005, 6.893, 8.237], [4.42, 4.039, 6.685], [9.868, 6.897, 6.235], [5.725, 7.663, 11.7], [6.83, 1.277, 11.809], [9.535, 0.22, 5.556], [8.294, 2.97, 8.185], [0.466, 2.064, 12.039], [4.34, 9.521, 10.584], [8.001, 0.454, 6.088], [0.483, 0.132, 6.29], [3.167, 1.306, 6.111], [6.786, 10.088, 5.35], [8.024, 4.979, 6.501], [3.288, 4.963, 12.248], [7.584, 5.911, 11.51], [8.334, 4.579, 12.19], [7.524, 7.674, 7.366], [7.779, 2.079, 5.91], [0.487, 0.898, 7.737], [6.894, 8.928, 9.706], [9.84, 4.968, 12.76], [7.997, 10.326, 7.618], [5.934, 3.531, 6.892], [3.774, 6.914, 6.321], [8.274, 2.486, 9.731], [1.947, 2.198, 11.321], [1.914, 8.765, 11.596], [7.532, 3.424, 6.834], [5.094, 5.115, 12.078], [3.947, 5.738, 9.072], [5.308, 9.598, 5.961], [4.627, 8.132, 5.61], [0.841, 7.464, 6.713], [4.285, 0.281, 5.544], [6.913, 1.689, 10.21], [6.521, 10.153, 11.94], [10.162, 10.085, 11.905], [9.721, 1.109, 11.595], [4.343, 5.45, 5.857], [10.37, 6.714, 9.359], [6.0, 6.119, 11.14], [8.525, 3.624, 10.869], [1.947, 6.021, 12.581], [2.76, 3.423, 11.834], [3.188, 5.586, 10.526], [8.373, 1.368, 12.47], [1.712, 0.873, 5.479], [0.416, 5.974, 12.125], [5.713, 2.113, 12.565], [2.594, 4.032, 21.402], [5.577, 9.556, 17.742], [4.078, 4.103, 17.587], [7.794, 9.279, 23.356], [-0.021, 9.25, 18.041], [9.091, 4.028, 22.985], [1.18, 9.28, 21.884], [3.843, 4.028, 22.986], [5.314, 11.028, 21.594], [5.027, 2.311, 17.127], [5.97, 5.28, 15.75], [7.843, 7.527, 21.399], [7.989, 11.106, 19.419], [7.794, 2.281, 23.356], [9.091, 7.527, 22.984], [9.092, 11.027, 22.985], [6.428, 2.278, 21.881], [0.258, 5.8, 17.813], [3.874, 9.081, 18.936], [2.859, 3.913, 19.271], [6.628, 2.269, 15.633], [7.843, 11.027, 21.399], [2.545, 9.281, 23.36], [5.402, 5.699, 17.713], [6.495, 9.505, 15.968], [2.544, 5.785, 23.36], [1.178, 5.781, 21.885], [2.831, 7.369, 19.111], [3.671, 6.632, 17.08], [-0.265, 5.778, 23.407], [2.544, 2.281, 23.359], [7.794, 5.78, 23.357], [0.066, 7.53, 21.596], [0.698, 5.628, 15.925], [7.844, 4.028, 21.398], [4.988, 9.277, 23.404], [9.199, 2.354, 19.57], [5.316, 4.028, 21.596], [9.242, 7.142, 18.041], [3.842, 11.027, 22.986], [0.062, 2.3, 18.082], [6.579, 9.39, 19.674], [4.987, 2.278, 23.407], [-0.648, 9.393, 16.126], [0.065, 4.028, 21.597], [0.066, 11.03, 21.596], [6.429, 5.778, 21.881], [6.707, 2.254, 19.881], [1.178, 2.28, 21.885], [7.758, 7.645, 19.286], [9.342, 11.069, 17.95], [6.428, 9.279, 21.881], [2.776, 10.926, 19.103], [1.389, 5.725, 19.613], [3.922, 2.165, 19.097], [2.594, 11.03, 21.401], [3.842, 7.528, 22.985], [5.314, 7.528, 21.594], [2.594, 7.531, 21.4], [6.939, 5.739, 19.648], [6.706, 11.256, 17.845], [-0.264, 9.279, 23.408], [6.579, 3.803, 17.787], [1.433, 2.286, 19.745], [7.808, 3.849, 19.359], [4.026, 5.751, 19.473], [9.055, 9.232, 19.488], [-0.264, 2.278, 23.409], [1.301, 7.646, 17.769], [4.987, 5.777, 23.407], [1.323, 11.08, 17.728], [9.251, 4.364, 17.958], [1.78, 8.056, 14.957], [4.633, 10.492, 14.15], [7.988, 7.413, 14.663], [6.279, 7.556, 17.879], [8.015, 3.917, 15.938], [2.813, 4.791, 15.891], [7.555, 4.168, 13.55], [3.93, 2.721, 15.478], [1.406, 9.362, 19.73], [1.468, 1.139, 14.843], [-0.895, 2.39, 16.202], [8.174, 10.984, 16.095], [3.251, 4.712, 13.697], [5.334, 3.815, 13.983], [4.149, 10.921, 17.238], [1.471, 3.876, 17.698]]}, "run_times": ["melt and quench of 2 cells with the learned potential PET-MAD, 64 runs (160 atoms): 2,176 to 5,678 s each on 4 vCPUs (AMD EPYC, Intel Xeon).", "r²SCAN relaxation in VASP, 126 runs (160 atoms): 1,190 to 7,216 s each on 16 vCPUs (AMD EPYC, Intel Xeon).", "HSE06 single point in VASP, 4 runs (160 atoms): 1,273 to 1,780 s each on 16 vCPUs (AMD EPYC, Intel Xeon)."]}